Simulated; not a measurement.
{"property": "hyperfine couplings of a paramagnetic defect, as ESR and ENDOR would see them", "host": "α-Al₂O₃", "formula": "Al2O3", "defect": "Hf on a site of Al", "symbol": "Hf_Al", "charge": 0, "spin_S": "1/2", "method": "Every coupling is calculated by DFT, and not measured, in the plane-wave PAW program VASP 6.6.1 (a patched build), with the tensors as in Szász, Hornos, Marsman and Gali (Phys. Rev. B 88, 075202). Each is under its method's name: the screened hybrid HSE06; DD-PBE0, an unscreened hybrid with a share of 1/ε∞ = 0.322 of exact exchange (with ε∞ from r²SCAN in our DFT code); the meta-GGA r²SCAN; or the GGA PBEsol. With less exact exchange a trapped carrier tends to spread further. The cell has 190 sites, on r²SCAN's lattice from our DFT code, with the Γ point alone, a cutoff of 400 eV and the PAW files Al_GW, Hf_sv and O. The starting structure and the spin came from an earlier search over sites, shapes and spins, in r²SCAN and HSE06 in our DFT code. HSE06 relaxed it at that spin, aiming at forces under 0.05 eV/Å. Each method was then made self-consistent at that one structure and spin, from HSE06's orbitals. The contact term includes VASP's perturbative term for the core's polarisation at O, which VASP finds with a GGA's potential in every method. It leaves out the frozen core's polarisation at Al and Hf. No quadrupole coupling is given for Hf, as the field gradient there depends too much on the PAW file or on spin–orbit coupling. The calculation is scalar-relativistic, with no spin–orbit coupling, and so has no g shift and no orbital term. It has no vibrations either. Nuclear spins, moments and abundances are from EasySpin's table, after Stone (IAEA INDC(NDS)-0658 and 0650).", "lab_check": "Couplings of a host's own d metal, or of a guest like it, with spin in its d shell are hardly checked, and may be as poor as those of other transition metals. For transition-metal guests' own nuclei, the method missed its check against 28 measured couplings: HSE06's median error in a coupling's size was 39%, with 8 within 30%. DD-PBE0's was 39%, r²SCAN's 51% and PBEsol's 48%. Even the 16 d³ and d⁵ ions of V to Fe, which have little orbital moment, were all too small in size in HSE06, by 30 to 57%. The 5 d⁷ and d⁸ ions of Co, Ni and Cu, whose orbital term is left out, were all too large, by 15 to 216%. For nuclei other than transition-metal guests' own, the method passed its check against 73 measured couplings of 45 centres: HSE06's median error in a coupling's size was 7%, with 65 within 30%. DD-PBE0's was 7%, r²SCAN's 10% and PBEsol's 19%. HSE06's median error in 16 measured quadrupole couplings' sizes was 8%, and 58 of 71 centres had the point group of their source's model. Signs weren't checked, and many of the measured values were read from abstracts or from others' tables. Another 8 measured centres have no finished calculation.", "known_error": "In tests in HSE06 on a few centres, the largest coupling of the atom with the most spin changed by up to 7% in a cell twice as large (5 centres, in SiC, AlN, Si₃N₄ and HfO₂), by up to 3% with a higher cutoff and finer grids (9 centres), and by under 1% when relaxed further (10). In the first two of those tests, weaker couplings changed by up to 11% and 6%. All of those were at the Γ point. For five more centres in smaller cells of InGaZnO₄, In₂O₃ and ZnO, three of them at a mean-value point, the higher cutoff and finer grids changed none by over 4%. In narrower gaps the spin reaches further, and the errors are larger: for Se⁺ in Si, in PBEsol, 512 sites on a mesh changed the nearest Si's coupling by about 20%, and a weaker one by over a factor of two. Each PAW file was tested on a few small radicals or free ions, against all-electron X2C in PySCF in the same functional, with the coupling's operator by our own code. Each isotope below has VASP's error in a for the worst test with s-like spin, and for the worst with pure p or d spin, whose a comes from polarisation alone, where there was such a test. Those errors are percentages of the all-electron HSE06 value, and a positive one lies on the side away from zero. With p or d spin, much of r²SCAN's and PBEsol's difference from HSE06 in a is this error in the core's treatment, so b and the atoms' spins compare the functionals more fairly. The field gradients weren't tested in that way. Quadrupole couplings of B, Zn, Ga, Ge and In may be somewhat off. Searching 61 defects again, with three times the random moves, found a lower state at 7 of their 183 stable charges (4%).", "definitions": "Couplings are for H = S·A·I, with the state's whole spin S, and include the sign of the isotope's magnetic moment. The isotropic part a is the contact term. The axial part b is half of the dipolar principal value of largest size, so an axial tensor has a + 2b along its axis and a − b across it. At g = 2, 28.0 MHz splits a line by 1 mT. Vzz is the electric field gradient's principal value of largest size, and η is |Vxx − Vyy|/|Vzz|. In the methods other than HSE06, b and Vzz are from the principal values whose axes lie nearest to HSE06's. An atom's spin is the net spin, in electrons, of all the space that is nearer to it than to any other atom, so a vacancy's is shared among its neighbours. The parts by angular momentum are those within its PAW sphere, which misses much of a diffuse orbital and can take in some of a neighbour's. Places are in Å from the defect's middle. They and the axes are in the Cartesian frame of the primitive cell below. A small v is a vacancy.", "notes": ["Spin lies in the d shell of Hf. Except in high-spin d⁵ and octahedral d³, the missing orbital term can change its couplings by up to a factor of three, or even their sign.", "The quadrupole coupling of Al may be somewhat too small, through its PAW file."], "structure_in_HSE06": {"in_words": "One Hf lies on a 6-fold site of Al, with 6 O at 2.02 to 2.17 Å.", "atoms_as_element_x_y_z_spin": ["Hf 0.00 0.00 0.00 0.62", "O 1.89 -0.12 0.71 0.04", "O -1.05 -1.58 0.71 0.04", "O -0.85 1.70 0.71 0.04", "O 0.74 1.36 -1.52 0.03", "O -1.55 -0.04 -1.52 0.03", "O 0.81 -1.32 -1.52 0.03"]}, "spin_on_all_atoms_by_element": {"HSE06": {"Al": 0.05, "Hf": 0.62, "O": 0.33}, "DD-PBE0": {"Al": 0.04, "Hf": 0.63, "O": 0.33}, "r²SCAN": {"Al": 0.05, "Hf": 0.61, "O": 0.34}, "PBEsol": {"Al": 0.1, "Hf": 0.51, "O": 0.39}}, "isotopes": {"¹⁷⁷Hf": {"I": "7/2", "γ/2π_MHz/T": 1.728, "Q_barn": 3.37, "natural_abundance_percent": 18.6, "tests_on_radicals": {"with pure d spin": "none", "with s-like spin": {"all_electron_a_in_HSE06_MHz": 511, "VASP's_error_percent": {"HSE06": 10, "r²SCAN": 10, "PBEsol": 12}}, "VASP's_error_in_b_in_HSE06_percent": -7}}, "¹⁷O": {"I": "5/2", "γ/2π_MHz/T": -5.774, "Q_barn": -0.0256, "natural_abundance_percent": 0.038, "tests_on_radicals": {"with s-like spin": {"all_electron_a_in_HSE06_MHz": -275, "VASP's_error_percent": {"HSE06": 3, "r²SCAN": 15, "PBEsol": 6}}, "with pure p spin": {"all_electron_a_in_HSE06_MHz": -58.8, "VASP's_error_percent": {"HSE06": 5, "r²SCAN": 69, "PBEsol": 19}}, "VASP's_error_in_b_in_HSE06_percent": 2}}, "²⁷Al": {"I": "5/2", "γ/2π_MHz/T": 11.103, "Q_barn": 0.1466, "natural_abundance_percent": 100.0, "tests_on_radicals": {"with s-like spin": {"all_electron_a_in_HSE06_MHz": 640, "VASP's_error_percent": {"HSE06": -1, "r²SCAN": -5, "PBEsol": 0}}, "with pure p spin": {"all_electron_a_in_HSE06_MHz": -118, "VASP's_error_percent": {"HSE06": 4, "r²SCAN": 11, "PBEsol": -4}}, "VASP's_error_in_b_in_HSE06_percent": 0}}}, "about_the_shells": "No symmetry was imposed on the runs. The approximate point group has those of the crystal's operations that keep the nearby atoms within 0.07 Å (0.2 Å in a flexible network, if its bonds match), and the main spins and their couplings within 15%, in HSE06 or on a mesh if one was run. Spins and tensors are averaged over it, since the supercell and its k-point often have less symmetry than the defect. Where they split like nuclei by more than that, the group found is too low. A shell is the nuclei of one element that lie about as far from the defect's middle and whose principal values match within about 5% of the largest, by symmetry or by chance. Its values are their mean, and its place, neighbours and axis are those of one of them. Only the defect's own atoms, those with the most spin and the most strongly coupled are given, and none that lies nearly as close to the defect's image in the next cell. The values are for one frozen structure, whose spin can be gathered on fewer atoms than ESR finds. A real centre that hops or tunnels between like distortions shows their average, and one on another of the host's sites may differ.", "approximate_point_group": "C3", "shells": [{"nucleus": "¹⁷⁷Hf", "count": 1, "role": "the defect's own and the one with the most spin in HSE06", "place_Å": "0.00 0.00 0.00", "neighbours": "6 O at 2.02 to 2.17 Å", "spin_on_each_atom": {"HSE06": 0.618, "DD-PBE0": 0.628, "r²SCAN": 0.606, "PBEsol": 0.511}, "spin_in_its_sphere_in_HSE06": {"s": 0.007, "p": 0.008, "d": 0.543}, "isotropic_a_MHz": {"HSE06": 81.1, "DD-PBE0": 68.3, "r²SCAN": 117, "PBEsol": 140}, "axial_b_MHz": {"HSE06": 18.6, "DD-PBE0": 18.3, "r²SCAN": 16.0, "PBEsol": 18.2}, "principal_values_in_HSE06_MHz": [118, 62.5, 62.5], "axis_of_b_in_HSE06": "0.00 0.00 1.00"}, {"nucleus": "¹⁷O", "count": 3, "place_Å": "0.93 1.40 2.85", "from_the_nearest_atom_with_the_most_spin_Å": 3.3, "neighbours": "4 Al at 1.86 to 1.98 Å", "spin_on_each_atom": {"HSE06": 0.032, "DD-PBE0": 0.03, "r²SCAN": 0.033, "PBEsol": 0.035}, "spin_in_its_sphere_in_HSE06": {"s": 0.002, "p": 0.007}, "isotropic_a_MHz": {"HSE06": -21.7, "DD-PBE0": -19.7, "r²SCAN": -26.0, "PBEsol": -37.7}, "core's_part_of_a_in_HSE06_MHz": 0.93, "axial_b_MHz": {"HSE06": -1.85, "DD-PBE0": -1.86, "r²SCAN": -2.21, "PBEsol": -1.68}, "principal_values_in_HSE06_MHz": [-25.4, -19.9, -19.8], "axis_of_b_in_HSE06": "0.38 0.68 0.63", "quadrupole_coupling_eQVzz/h_MHz": {"HSE06": 2.3, "DD-PBE0": 2.3, "r²SCAN": 2.21, "PBEsol": 2.12}, "η_in_HSE06": 0.38}, {"nucleus": "¹⁷O", "count": 3, "place_Å": "-1.55 -0.04 -1.52", "from_the_nearest_atom_with_the_most_spin_Å": 2.17, "neighbours": "3 Al at 1.84 to 2.00 Å and 1 Hf at 2.17 Å", "spin_on_each_atom": {"HSE06": 0.029, "DD-PBE0": 0.029, "r²SCAN": 0.029, "PBEsol": 0.028}, "spin_in_its_sphere_in_HSE06": {"s": 0.001, "p": 0.007}, "isotropic_a_MHz": {"HSE06": -12.9, "DD-PBE0": -11.8, "r²SCAN": -17.9, "PBEsol": -23.5}, "core's_part_of_a_in_HSE06_MHz": 1.15, "axial_b_MHz": {"HSE06": -2.55, "DD-PBE0": -2.57, "r²SCAN": -2.63, "PBEsol": -2.17}, "principal_values_in_HSE06_MHz": [-18.0, -10.5, -10.2], "axis_of_b_in_HSE06": "0.98 -0.02 -0.18", "quadrupole_coupling_eQVzz/h_MHz": {"HSE06": 2.52, "DD-PBE0": 2.53, "r²SCAN": 2.4, "PBEsol": 2.36}, "η_in_HSE06": 0.84}, {"nucleus": "²⁷Al", "count": 3, "place_Å": "-0.01 2.83 -0.65", "from_the_nearest_atom_with_the_most_spin_Å": 2.91, "neighbours": "6 O at 1.82 to 1.99 Å", "spin_on_each_atom": {"HSE06": 0.003, "DD-PBE0": 0.003, "r²SCAN": 0.003, "PBEsol": 0.005}, "spin_in_its_sphere_in_HSE06": {"s": 0.001, "d": 0.001}, "isotropic_a_MHz": {"HSE06": 11.3, "DD-PBE0": 9.65, "r²SCAN": 13.1, "PBEsol": 27.0}, "axial_b_MHz": {"HSE06": 0.48, "DD-PBE0": 0.49, "r²SCAN": 0.46, "PBEsol": 0.4}, "principal_values_in_HSE06_MHz": [12.2, 10.9, 10.7], "axis_of_b_in_HSE06": "0.03 0.96 -0.27", "quadrupole_coupling_eQVzz/h_MHz": {"HSE06": -2.53, "DD-PBE0": -2.56, "r²SCAN": -2.42, "PBEsol": -2.43}, "η_in_HSE06": 0.92}, {"nucleus": "²⁷Al", "count": 1, "place_Å": "0.00 0.00 -2.78", "from_the_nearest_atom_with_the_most_spin_Å": 2.78, "neighbours": "6 O at 1.86 to 2.00 Å", "spin_on_each_atom": {"HSE06": 0.009, "DD-PBE0": 0.009, "r²SCAN": 0.008, "PBEsol": 0.01}, "spin_in_its_sphere_in_HSE06": {"s": -0.001, "d": 0.002}, "isotropic_a_MHz": {"HSE06": -5.62, "DD-PBE0": -5.92, "r²SCAN": -5.05, "PBEsol": 2.25}, "axial_b_MHz": {"HSE06": 1.14, "DD-PBE0": 1.09, "r²SCAN": 1.14, "PBEsol": 1.27}, "principal_values_in_HSE06_MHz": [-6.76, -6.76, -3.34], "axis_of_b_in_HSE06": "0.00 0.00 1.00", "quadrupole_coupling_eQVzz/h_MHz": {"HSE06": 2.25, "DD-PBE0": 2.32, "r²SCAN": 2.08, "PBEsol": 2.04}, "η_in_HSE06": 0.0}, {"nucleus": "¹⁷O", "count": 3, "place_Å": "-0.85 1.70 0.71", "from_the_nearest_atom_with_the_most_spin_Å": 2.03, "neighbours": "3 Al at 1.83 to 1.96 Å and 1 Hf at 2.03 Å", "spin_on_each_atom": {"HSE06": 0.044, "DD-PBE0": 0.044, "r²SCAN": 0.044, "PBEsol": 0.041}, "spin_in_its_sphere_in_HSE06": {"p": 0.006}, "isotropic_a_MHz": {"HSE06": 1.55, "DD-PBE0": 1.4, "r²SCAN": -1.88, "PBEsol": 0.25}, "core's_part_of_a_in_HSE06_MHz": 1.43, "axial_b_MHz": {"HSE06": -3.32, "DD-PBE0": -3.36, "r²SCAN": -3.22, "PBEsol": -2.84}, "principal_values_in_HSE06_MHz": [-5.08, 4.92, 4.81], "axis_of_b_in_HSE06": "0.08 -0.14 0.99", "quadrupole_coupling_eQVzz/h_MHz": {"HSE06": 2.57, "DD-PBE0": 2.57, "r²SCAN": 2.56, "PBEsol": 2.45}, "η_in_HSE06": 0.89}, {"nucleus": "²⁷Al", "count": 3, "place_Å": "-2.38 1.38 4.20", "from_the_nearest_atom_with_the_most_spin_Å": 5.02, "neighbours": "6 O at 1.85 to 1.99 Å", "spin_on_each_atom": {"HSE06": 0.001, "DD-PBE0": 0.001, "r²SCAN": 0.002, "PBEsol": 0.003}, "isotropic_a_MHz": {"HSE06": 4.07, "DD-PBE0": 3.2, "r²SCAN": 5.56, "PBEsol": 14.6}, "axial_b_MHz": {"HSE06": 0.33, "DD-PBE0": 0.32, "r²SCAN": 0.35, "PBEsol": 0.36}, "principal_values_in_HSE06_MHz": [4.74, 3.81, 3.66], "axis_of_b_in_HSE06": "-0.33 0.67 0.67", "quadrupole_coupling_eQVzz/h_MHz": {"HSE06": 2.49, "DD-PBE0": 2.53, "r²SCAN": 2.36, "PBEsol": 2.37}, "η_in_HSE06": 0.19}, {"nucleus": "²⁷Al", "count": 3, "place_Å": "-2.40 1.38 -2.33", "from_the_nearest_atom_with_the_most_spin_Å": 3.62, "neighbours": "6 O at 1.84 to 1.97 Å", "spin_on_each_atom": {"HSE06": 0.001, "DD-PBE0": 0.001, "r²SCAN": 0.001, "PBEsol": 0.002}, "isotropic_a_MHz": {"HSE06": 2.65, "DD-PBE0": 2.01, "r²SCAN": 3.83, "PBEsol": 11.1}, "axial_b_MHz": {"HSE06": 0.3, "DD-PBE0": 0.31, "r²SCAN": 0.3, "PBEsol": 0.27}, "principal_values_in_HSE06_MHz": [3.26, 2.5, 2.18], "axis_of_b_in_HSE06": "0.50 -0.51 0.70", "quadrupole_coupling_eQVzz/h_MHz": {"HSE06": 2.4, "DD-PBE0": 2.43, "r²SCAN": 2.27, "PBEsol": 2.21}, "η_in_HSE06": 0.61}], "agreement_between_methods": {"about": "Each is against HSE06. The overlap is 1 − Σ|s − s′|/Σ(|s| + |s′|) over all atoms, and is 1 where their spins are the same. The counts and the mean are over the shells above that have a principal value of 5 MHz or more in HSE06, and the mean is of the changes' sizes, in the principal value whose axis lies nearest to that of HSE06's largest.", "DD-PBE0": {"overlap_of_the_atoms'_spins": 0.99, "shells_with_the_same_sign_of_a": "6 of 6", "same_strongest_shell": true, "mean_change_in_the_largest_principal_value_percent": 8}, "r²SCAN": {"overlap_of_the_atoms'_spins": 0.98, "shells_with_the_same_sign_of_a": "5 of 6", "same_strongest_shell": true, "mean_change_in_the_largest_principal_value_percent": 27}, "PBEsol": {"overlap_of_the_atoms'_spins": 0.88, "shells_with_the_same_sign_of_a": "5 of 6", "same_strongest_shell": true, "mean_change_in_the_largest_principal_value_percent": 69}}, "host_crystal": {"space_group": "R-3c", "primitive_cell_Å": ["-4.7596 0.0000 0.0000", "2.3798 -4.1219 0.0000", "-2.3798 1.3740 4.3321"], "supercell_matrix": [[-2, -3, -1], [0, 2, -1], [3, 0, -1]], "nearest_image_Å": 12.7}, "run_times": ["a rough start in PBEsol or PBEsol+U, an HSE06 relaxation, and the couplings in HSE06 and then in the three other methods, in VASP (190 atoms): 4,925 s on 16 vCPUs (AMD EPYC)."]}